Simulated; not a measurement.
{"material": "amorphous SiO₂/largely crystalline HfO₂ with an oxide layer of 50% La and 50% Sm", "family": "dipole layers between amorphous silica and largely crystalline hafnia", "design": {"dopant": "La", "codopant": "Sm", "share": 50}, "added_cations_1e14_per_cm2": {"La": 3.63, "Sm": 3.63}, "method": "Learned potentials made this structure. NEP89 quenched the two films, and PET-MAD relaxed them, and then, with every mass set to 25 u, melted the middle of the stack at 5000 K, held it at 3200 K for 4.5 ps, cooled it to 1400 K in 9 ps and then to 100 K, and relaxed it. r²SCAN in our DFT code at 500 eV (PAW, Γ point, dipole correction) then relaxed it for up to 12 steps, towards 0.12 eV/Å. Atoms tagged 0 stayed where the potentials put them, and those tagged 2 moved as one body. The undoped stacks' and crystalline oxides' values were calculated beforehand in our DFT code, with the same PAW files. A threshold shift is the vacuum step of a blank, which is the same stack with a layer of HfO₂, less this stack's. The learned potential is poor for open 4f shells, so it melted Y in place of Sm, and only the DFT relaxation tells the two apart. There Sm is trivalent, with its 4f electrons held in the core, so their levels are left out of the gap.", "check_against_measurements": "This method missed its check: for six elements, differences between mean shifts were 0.32 V off, where 0.25 was allowed and predicting no change gives 0.44. That supports a large change's direction, and not its size. The other quantities are unchecked. No measured shift was compared for Sm.", "limits": "There is no silicon channel, gate metal or fixed charge, and the layer was put at the interface by hand. The potentials have no explicit long-range electrostatics. PET-MAD's energies favour large dipoles more than r²SCAN's do, so it probably exaggerates differences between layers. The slab's free faces can set its gap. The melt's height is fixed by an assumed volume for each oxide, which the added thickness mostly repeats.", "note": "This is one small glass. Its step scatters from glass to glass by 0.6 to 1.2 V, depending on the layer, so only the mean of many is a prediction. A state's shares are as our DFT code divides it among the atoms, and another division would give other shares.", "caution": "Some of these results are doubtful; see the notes after them.", "zero_of_the_shifts": "The blank only adds HfO₂ to HfO₂, which should shift nothing, yet its vacuum step lies 0.26 ± 0.05 V from that of the stack with no layer, for an unknown cause. So the zero of these shifts is unsure by about that much, and those from the blank were mostly more negative than the measured ones.", "threshold_shift_of_all_cells_V": {"mean": -0.546, "standard_error": 0.072, "cells": 128, "mean_from_the_stack_with_no_layer": -0.282}, "r2SCAN": {"vacuum_step_hafnia_less_silica_eV": -1.504, "slab_gap_eV": 4.221, "highest_filled_state_shares": {"Si": 0.01, "O": 0.95, "Hf": 0.02, "Sm": 0.01, "La": 0.01}, "lowest_empty_state_shares": {"Si": 0.0, "O": 0.4, "Hf": 0.59, "Sm": 0.0, "La": 0.0}, "threshold_shift_V": 0.111, "largest_force_left_eV_per_angstrom": 0.06, "dopants": {"La": {"effective_coordination_number": 5.27, "oxygen_bond_angstrom": 2.435, "share_of_its_oxygens_on_Si": 0.44, "share_of_its_oxygens_on_Hf": 0.5}, "Sm": {"effective_coordination_number": 5.52, "oxygen_bond_angstrom": 2.331, "share_of_its_oxygens_on_Si": 0.62, "share_of_its_oxygens_on_Hf": 0.57}}, "Si_O_Si_bridges": 39, "oxygens_on_one_Si": 18, "O_O_bonds": 0}, "structure_from_the_learned_potentials": {"cell_angstrom": [10.5, 10.5, 29.0], "elements": "Si O O O O O O O O O Si Si O Si O O O O O Si O O Si Si Si O O Si O O O O O Si Si Si Si O O O Si O Si O O Si O Si O O O O O O O Si Si O O Si O Si Si O O Si O O O O O Si Hf Hf O Hf Hf O O O Hf O Hf O O O O O O O O O O O Hf Hf O O O O O O O O O O O Hf O O O Hf O Hf Hf O Hf O O Hf O Hf Hf O O Hf O O Hf O O Hf Hf O Hf O O O Hf O Hf O O Hf O O O Sm La Sm O O La O O O La Sm O La O O O Sm", "tags": "01001000000011111010000110011010001111010101011010101011001001100001111011121212221222222221112211222112122112121211121212221112211121211112122111111111111111111111", "positions_angstrom": [[1.001, 0.464, 6.24], [0.484, 9.109, 9.958], [0.733, 9.462, 5.614], [10.414, 1.648, 5.899], [9.918, 1.865, 13.039], [9.079, 9.995, 8.577], [3.467, 5.588, 7.452], [7.79, 6.24, 5.252], [2.524, 7.428, 5.627], [0.857, 7.606, 7.565], [3.625, 1.691, 6.704], [9.263, 5.832, 5.835], [3.09, 4.052, 15.382], [3.392, 9.28, 11.41], [5.169, 4.417, 10.273], [6.973, 5.499, 11.677], [10.436, 7.468, 12.082], [1.061, 4.887, 7.802], [10.02, 9.663, 13.35], [0.24, 6.236, 8.195], [2.949, 3.075, 7.191], [9.174, 3.035, 7.932], [0.988, 7.881, 5.963], [8.024, 4.406, 11.082], [8.975, 6.795, 16.141], [4.939, 6.402, 5.304], [7.831, 2.153, 5.874], [9.86, 3.498, 13.415], [0.429, 6.477, 9.793], [4.55, 7.909, 7.384], [4.677, 1.887, 10.08], [6.599, 3.22, 7.932], [0.977, 0.293, 7.846], [2.572, 4.368, 8.065], [4.017, 3.31, 10.517], [0.043, 10.439, 9.148], [0.83, 7.763, 10.733], [7.622, 9.367, 10.519], [10.41, 6.859, 5.242], [4.613, 6.251, 12.159], [3.802, 6.824, 6.419], [7.736, 2.798, 10.479], [9.294, 2.764, 6.308], [8.246, 4.872, 9.535], [5.089, 1.95, 6.036], [5.534, 5.859, 10.903], [2.781, 3.886, 9.582], [7.906, 3.385, 8.909], [9.185, 4.272, 12.147], [3.947, 0.714, 7.937], [2.433, 10.496, 11.811], [9.305, 6.053, 7.459], [10.442, 1.061, 10.324], [6.349, 5.993, 7.414], [9.148, 7.518, 14.637], [6.868, 0.496, 14.697], [7.565, 9.588, 8.908], [6.233, 4.165, 5.477], [2.432, 7.923, 11.081], [6.339, 5.727, 5.807], [6.504, 0.295, 8.682], [4.911, 0.506, 9.226], [10.397, 8.077, 13.628], [2.498, 0.951, 5.792], [7.126, 8.416, 7.889], [6.422, 2.822, 6.345], [9.533, 4.225, 5.582], [9.017, 3.612, 14.745], [5.668, 6.969, 9.709], [10.433, 6.178, 16.456], [4.366, 9.752, 10.138], [5.906, 7.376, 8.119], [2.026, 3.069, 19.597], [9.099, 3.255, 19.589], [7.418, 7.201, 19.904], [8.991, 7.227, 23.329], [5.658, 8.451, 19.622], [1.987, 8.481, 21.744], [3.776, 9.367, 20.072], [1.99, 0.507, 21.939], [3.74, 9.893, 22.228], [5.49, 8.481, 21.747], [7.203, 5.903, 18.397], [0.243, 6.077, 23.752], [3.74, 3.27, 23.7], [8.99, 5.755, 21.943], [0.24, 8.517, 23.701], [5.488, 3.231, 21.743], [7.236, 3.269, 23.699], [7.239, 8.52, 23.704], [3.741, 0.83, 23.753], [2.22, 1.781, 18.002], [3.733, 4.412, 19.982], [0.687, 9.886, 16.034], [3.74, 4.642, 22.228], [0.24, 9.892, 22.231], [3.581, 0.796, 16.282], [5.394, 6.884, 18.399], [0.24, 3.269, 23.697], [7.239, 0.83, 23.758], [1.99, 3.232, 21.743], [7.234, 9.745, 20.019], [0.335, 4.448, 20.081], [3.741, 6.08, 23.756], [2.077, 9.753, 18.215], [8.989, 8.482, 21.747], [5.492, 0.506, 21.939], [0.508, 5.694, 18.302], [7.184, 4.278, 20.07], [5.489, 5.756, 21.94], [2.274, 6.876, 18.395], [7.239, 9.892, 22.233], [3.672, 1.847, 19.983], [1.991, 7.227, 23.326], [5.344, 3.241, 19.597], [0.176, 1.949, 19.475], [0.434, 0.464, 18.002], [8.989, 0.505, 21.944], [5.357, 9.599, 18.012], [5.49, 1.977, 23.327], [0.916, 3.922, 13.367], [8.99, 1.978, 23.328], [5.489, 7.227, 23.329], [7.238, 6.08, 23.753], [5.559, 1.665, 18.419], [3.862, 0.489, 18.405], [8.191, 2.246, 18.147], [0.24, 0.83, 23.754], [1.991, 1.979, 23.326], [9.024, 4.777, 18.243], [0.266, 9.693, 20.095], [1.85, 8.392, 19.641], [7.238, 4.643, 22.228], [7.624, 5.816, 16.136], [0.241, 4.643, 22.227], [1.763, 1.242, 14.316], [1.876, 4.265, 17.9], [8.5, 7.538, 17.581], [8.987, 8.566, 19.533], [1.993, 5.757, 21.936], [10.199, 0.61, 14.893], [3.736, 8.52, 23.698], [8.989, 3.231, 21.744], [2.262, 2.332, 15.981], [0.225, 1.904, 16.438], [4.13, 6.945, 15.021], [6.466, 1.764, 15.657], [7.162, 0.356, 17.599], [3.84, 5.649, 17.101], [8.641, 0.387, 11.682], [0.054, 7.232, 19.565], [1.374, 7.72, 14.181], [2.704, 5.516, 13.519], [4.222, 8.93, 12.769], [5.879, 4.346, 17.824], [9.162, 10.049, 18.147], [5.865, 7.694, 13.763], [1.56, 1.864, 12.13], [5.934, 9.683, 14.973], [2.905, 9.492, 14.92], [3.32, 3.258, 11.962], [7.156, 0.726, 13.144], [8.321, 0.182, 15.502], [7.654, 3.474, 16.357]]}, "structure_after_r2SCAN": {"cell_angstrom": [10.5, 10.5, 29.0], "elements": "Si O O O O O O O O O Si Si O Si O O O O O Si O O Si Si Si O O Si O O O O O Si Si Si Si O O O Si O Si O O Si O Si O O O O O O O Si Si O O Si O Si Si O O Si O O O O O Si Hf Hf O Hf Hf O O O Hf O Hf O O O O O O O O O O O Hf Hf O O O O O O O O O O O Hf O O O Hf O Hf Hf O Hf O O Hf O Hf Hf O O Hf O O Hf O O Hf Hf O Hf O O O Hf O Hf O O Hf O O O Sm La Sm O O La O O O La Sm O La O O O Sm", "tags": "01001000000011111010000110011010001111010101011010101011001001100001111011121212221222222221112211222112122112121211121212221112211121211112122111111111111111111111", "positions_angstrom": [[1.001, 0.464, 6.24], [0.565, 9.155, 9.902], [0.733, 9.462, 5.614], [10.414, 1.648, 5.899], [9.943, 2.189, 12.856], [9.079, 9.995, 8.577], [3.467, 5.588, 7.452], [7.79, 6.24, 5.252], [2.524, 7.428, 5.627], [0.857, 7.606, 7.565], [3.625, 1.691, 6.704], [9.263, 5.832, 5.835], [3.239, 4.337, 15.14], [3.426, 9.29, 11.361], [5.277, 4.479, 10.236], [7.113, 5.558, 11.649], [10.417, 7.597, 11.992], [1.061, 4.887, 7.802], [10.058, 9.942, 13.102], [0.24, 6.236, 8.195], [2.949, 3.075, 7.191], [9.174, 3.035, 7.932], [0.988, 7.881, 5.963], [8.17, 4.544, 10.971], [8.956, 7.128, 15.862], [4.939, 6.402, 5.304], [7.831, 2.153, 5.874], [9.996, 3.83, 13.173], [0.44, 6.496, 9.783], [4.55, 7.909, 7.384], [4.737, 1.926, 10.044], [6.599, 3.22, 7.932], [0.977, 0.293, 7.846], [2.572, 4.368, 8.065], [4.138, 3.372, 10.497], [0.049, 10.454, 9.117], [0.857, 7.804, 10.678], [7.598, 9.352, 10.505], [10.41, 6.859, 5.242], [4.78, 6.324, 12.157], [3.802, 6.824, 6.419], [7.852, 2.876, 10.492], [9.294, 2.764, 6.308], [8.175, 4.928, 9.403], [5.089, 1.95, 6.036], [5.663, 5.905, 10.895], [2.842, 3.897, 9.584], [7.906, 3.385, 8.909], [9.534, 4.53, 11.761], [3.947, 0.714, 7.937], [2.465, 10.477, 11.86], [9.305, 6.053, 7.459], [10.496, 1.146, 10.204], [6.349, 5.993, 7.414], [9.102, 7.886, 14.394], [6.784, 0.896, 14.346], [7.565, 9.588, 8.908], [6.233, 4.165, 5.477], [2.467, 7.914, 11.045], [6.339, 5.727, 5.807], [6.504, 0.295, 8.682], [4.924, 0.53, 9.209], [10.414, 8.372, 13.445], [2.498, 0.951, 5.792], [7.126, 8.416, 7.889], [6.422, 2.822, 6.345], [9.533, 4.225, 5.582], [9.009, 4.175, 14.346], [5.713, 7.017, 9.71], [10.413, 6.502, 16.139], [4.351, 9.774, 10.081], [5.906, 7.376, 8.119], [2.06, 3.401, 19.247], [9.147, 3.579, 19.239], [7.478, 7.543, 19.602], [9.054, 7.58, 22.972], [5.699, 8.781, 19.292], [2.051, 8.834, 21.388], [3.824, 9.722, 19.75], [2.054, 0.86, 21.582], [3.803, 10.246, 21.871], [5.553, 8.834, 21.39], [7.24, 6.221, 18.13], [0.306, 6.43, 23.395], [3.803, 3.624, 23.342], [9.054, 6.108, 21.586], [0.303, 8.87, 23.344], [5.552, 3.584, 21.386], [7.299, 3.622, 23.342], [7.303, 8.873, 23.347], [3.805, 1.183, 23.396], [2.255, 2.095, 17.672], [3.799, 4.747, 19.6], [0.676, 10.189, 15.804], [3.804, 4.995, 21.871], [0.303, 10.245, 21.874], [3.628, 1.136, 15.965], [5.446, 7.182, 18.138], [0.304, 3.622, 23.34], [7.302, 1.183, 23.401], [2.054, 3.585, 21.386], [7.269, 10.088, 19.654], [0.396, 4.808, 19.734], [3.804, 6.433, 23.398], [2.149, 10.054, 17.866], [9.052, 8.835, 21.39], [5.555, 0.859, 21.582], [0.544, 6.03, 17.97], [7.24, 4.638, 19.74], [5.552, 6.109, 21.583], [2.307, 7.175, 18.102], [7.303, 10.245, 21.876], [3.708, 2.188, 19.649], [2.055, 7.58, 22.97], [5.4, 3.54, 19.259], [0.234, 2.301, 19.148], [0.494, 0.765, 17.686], [9.052, 0.858, 21.587], [5.321, 9.86, 17.663], [5.554, 2.33, 22.97], [1.068, 4.14, 13.282], [9.053, 2.331, 22.971], [5.553, 7.58, 22.972], [7.302, 6.434, 23.396], [5.592, 1.962, 18.087], [3.893, 0.813, 18.073], [8.211, 2.541, 17.879], [0.304, 1.183, 23.396], [2.054, 2.332, 22.969], [9.061, 5.099, 17.9], [0.334, 10.048, 19.735], [1.905, 8.722, 19.294], [7.302, 4.996, 21.871], [7.565, 6.215, 15.823], [0.304, 4.996, 21.87], [1.793, 1.48, 14.064], [1.869, 4.568, 17.535], [8.503, 7.892, 17.281], [9.034, 8.908, 19.189], [2.056, 6.11, 21.579], [10.268, 0.929, 14.623], [3.799, 8.874, 23.341], [9.052, 3.584, 21.387], [2.308, 2.664, 15.662], [0.229, 2.252, 16.122], [4.174, 7.177, 14.912], [6.347, 2.127, 15.314], [7.162, 0.59, 17.182], [3.896, 5.893, 16.907], [8.557, 0.607, 11.516], [0.091, 7.589, 19.204], [1.387, 8.05, 14.015], [2.783, 5.819, 13.362], [4.326, 8.961, 12.66], [5.93, 4.651, 17.53], [9.222, 10.37, 17.796], [6.005, 7.839, 13.789], [1.619, 2.01, 11.843], [6.06, 9.991, 14.775], [2.957, 9.816, 14.606], [3.481, 3.344, 11.946], [6.884, 1.134, 12.785], [8.321, 0.716, 15.033], [7.67, 3.786, 16.015]]}, "notes_on_the_results": {"known_limit": "Where our DFT code holds a lanthanide's 4f shell in the core, it uses pslibrary's PAW files with an added f projector. That projector was set by agreement with VASP, so a repeat in VASP isn't wholly independent. "}, "run_times": ["melt and quench of 2 cells with the learned potential PET-MAD, 64 runs (164 atoms): 2,513 to 6,662 s each on 4 vCPUs (AMD EPYC, Intel Xeon).", "r²SCAN relaxation in our DFT code, 128 runs (164 atoms): 166 to 1,082 s each on 16 vCPUs (AMD EPYC, Intel Xeon).", "HSE06 single point in our DFT code, 4 runs (164 atoms): 564 to 1,004 s each on 16 vCPUs (AMD EPYC, Intel Xeon)."]}